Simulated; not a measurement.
{"formula": "Na2ThGeS4", "space_group": "P2/m", "property": "spin–orbit splittings at the band edges", "method": {"name": "r²SCAN with spin–orbit coupling", "program": "dft", "known_error": "In our tests on 11 semiconductors with no atom heavier than tellurium, r²SCAN's split-off energies were typically 5% under the measured ones (in Carrier and Wei, arXiv:cond-mat/0403409), while its gaps are usually too narrow, and its spin splittings have had only one test against measurement (Sakano et al., arXiv:1205.3005)."}, "notes": ["The bands, and so the gap, were made self-consistent with spin–orbit coupling, with no atom moved.", "The crystal has an inversion, which with time reversal keeps every level twofold, so no band's spins are split.", "Coordinates of k are in the reciprocal axes of the conventional cell.", "The remaining notes are on the crystal's structure and ground state.", "The gap in r²SCAN is typically 20 to 30% too narrow, by our tests."], "values": {"r²SCAN_gap_without_the_coupling_eV": 1.88, "r²SCAN_gap_with_the_coupling_eV": 1.87, "valence_top_at": "zone-boundary point k = (0, 0.5, 0)", "conduction_bottom_at": "Γ", "valence_spin_splitting_meV": 0, "valence_spin_splitting_coefficient_α_eV_Å": 0, "conduction_spin_splitting_meV": 0, "conduction_spin_splitting_coefficient_α_eV_Å": 0}, "structure": {"cell": {"a": 6.968, "b": 4.078, "c": 6.951, "beta": 109.14}, "sites": [["Na", "1a", 0, 0, 0], ["Na", "1e", 0.5, 0.5, 0], ["Th", "1f", 0, 0.5, 0.5], ["Ge", "1g", 0.5, 0, 0.5], ["S", "2m", 0.2456, 0, 0.7314], ["S", "2n", 0.2574, 0.5, 0.2737]], "relaxed_in": "r²SCAN", "starting_structure": "a calculated one from the Alexandria database"}, "ground_state": {"method": "r²SCAN", "program": "dft", "energy_above_hull_meV_per_atom": 94, "magnetic_order": "none"}, "notes_on_the_results": {"notes": ["Without the coupling, neither edge is a threefold level that lies clear of the other bands, so no split-off energy is given."]}, "run_times": {"this_property": ["r²SCAN+SOC single point with band energies (8 atoms, 54 k-points, with a search for the band edges over many further k-points): 12 s on 16 vCPUs (Intel Xeon)."]}}